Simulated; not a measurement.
{"formula": "Fe13Ge3", "space_group": "Pm-3m", "property": "vacancy", "of": {"defect": "Ge vacancy", "ends_as": "Fe on Ge's site beside a vacancy of Fe", "charge": 0}, "method": {"name": "r²SCAN supercell, relaxed in a fixed cell", "program": "dft", "known_error": "In 25 pure metals the vacancy's energy was 0.3 eV from the measured one on average and up to 1.1 eV off; no alloy or metallic compound was checked, and of magnetic compounds only two oxides, whose O vacancies were 0.3 and 0.9 eV too high."}, "notes": ["It is in a ferromagnetic supercell of 64 atoms that repeats every 10.0 Å.", "In the compound the chemical potential of Ge is at most its element's, and wherever it is lower, the vacancy costs less by as much.", "The remaining notes are on the crystal's structure and ground state.", "r²SCAN puts the magnetic metals Cr, Fe and Co too low in energy beside many of their compounds, so one that has been made can seem unstable, most of all where that element is among its competing phases.", "r²SCAN can give a metal moments that are too large, or that the real one lacks, and can choose the wrong order."], "values": {"formation_energy_with_its_atom_put_in_its_element_eV": 1.18, "the_same_with_no_atom_moved_eV": 2.57, "element_as": "Ge (space group Fd-3m)", "change_of_net_moment_muB": 1.1}, "structure": {"cell": {"a": 5.775}, "sites": [["Fe", "1a", 0, 0, 0], ["Fe", "1b", 0.5, 0.5, 0.5], ["Fe", "3c", 0, 0.5, 0.5], ["Fe", "8g", 0.2543, 0.2543, 0.2543], ["Ge", "3d", 0.5, 0, 0]], "relaxed_in": "r²SCAN", "starting_structure": "a calculated one from the Materials Project"}, "ground_state": {"method": "r²SCAN", "program": "dft", "energy_above_hull_meV_per_atom": 31, "magnetic_order": "ferromagnetic"}, "notes_on_the_results": {"notes": ["Relaxing moves the nearest atoms: 14 Fe by between 2.46 Å inwards and 0.03 Å outwards. One Fe atom moves into the empty site and leaves its own, so the defect is an antisite beside a vacancy of Fe. The distances that shorten by 0.4 Å or more, to under 3.6 Å, are 3 Fe–Fe from 4.11 to 2.47 Å, 2 Fe–Fe from 2.94 to 2.48 Å, 1 Fe–Fe from 5.03 to 2.55 Å and 3 Fe–Fe from 4.80 to 2.95 Å.", "A learned potential (PET-OMat) gave DFT its first guess. It also pushed the atoms around this vacancy to look for other minima, and the lowest that it reached in that way led DFT to the form that counts. Such a search can miss a still lower one. Also relaxed: the same site from its first guess, 0.70 eV higher (its largest move is Fe's 0.17 Å). That comparison is only on the relaxation's coarser k-points."]}, "run_times": {"this_property": ["The learned potential PET-OMat, relaxations of a supercell with a vacancy (63 atoms, 1 defect position): 42 s on 16 vCPUs (AMD EPYC).", "r²SCAN relaxation in a fixed cell, 3 runs (3×3×3 k-mesh, spin-polarised): from 43 s (63 atoms, 4 steps) to 3.3 min (64 atoms, 5 steps) on 16 vCPUs (AMD EPYC), summing to 7.2 min.", "r²SCAN single point, 2 runs (spin-polarised): 20 s (16 atoms, 864 k-points) and 2.3 min (63 atoms, 3×3×3 k-mesh) on 16 vCPUs (AMD EPYC).", "r²SCAN single point (16 atoms, 108 k-points, spin-polarised): 12 s on 4 vCPUs (AMD EPYC).", "r²SCAN single point (63 atoms, 6×6×6 k-mesh, spin-polarised): 6.8 min on 32 vCPUs (AMD EPYC).", "Together these used 6.4 vCPU-hours.", "Its runs, timed or not, include those on the perfect crystal, but not any shared ones behind its element's energy."]}}